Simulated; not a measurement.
{"material": "monolayer HfS₂ on RuAl(110)", "family": "contacts to monolayer semiconductors", "design": {"channel": "HfS2", "contact": "RuAl", "face": null}, "system": "monolayer HfS₂ on RuAl(110)", "channel": "HfS₂", "contact": "RuAl", "contact_structure": "B2", "contact_face": "(110)", "method": "One unstrained sheet on a slab of the contact, relaxed in r²SCAN+rVV10 by our DFT code, with 0.1 eV of Gaussian smearing, from a structure that the learned potential PET-MAD had chosen and relaxed. The free sheet's HSE06 band edges, with spin–orbit shifts from r²SCAN in VASP, are placed by the electrostatic potential at the sheet's innermost atoms. The values are the cells' weighted mean.", "check_against_measurements": {"summary": "Against published spectra of 18 monolayers on clean conductors (such as those of Bruix et al.), hole barriers were 0.20 eV off (root mean square, and 0.64 at worst), and the change from one channel to another 0.13 eV off, while three monolayer transistors' electron barriers (Xing et al. and Liu et al.) were 0.16 to 0.63 eV under the calculated ones. The change from one contact to another is much less sure: in those spectra it was 0.23 eV off, no better than predicting no change (0.20), and in devices, mostly of thicker flakes that were calculated as one sheet, it was 0.34 eV off against 0.42, a gain that rests on one laboratory's series, with only 5 of 14 large calculated changes measured at half their size or more. One more measured contact gave no result, as its relaxation didn't settle. A later comparison, with one spectrum each of MoSSe, WSSe, PtTe₂, phosphorene, arsenene and PbI₂ (such as that of Sakano et al.), was worse: their hole barriers were 0.38 eV off (0.73 for phosphorene), and a change of channel 0.41 eV, against 0.73 for predicting none. Beyond those, only the dichalcogenides of Mo and W, PtSe₂, InSe and GaSe were compared. The other properties, the metallic compounds and most of the other contacts weren't.", "properties": {"electron barrier": {"bar": "missed, with an error of 0.23 eV in a change of contact in spectra, against 0.20 for predicting no change, though it met the bar in devices and, over all the spectra, for a change of channel", "least_change_taken_as_resolved": "0.45 eV"}, "hole barrier": {"bar": "missed, with an error of 0.23 eV in a change of contact in spectra, against 0.20 for predicting no change, though it met the bar in devices and, over all the spectra, for a change of channel", "least_change_taken_as_resolved": "0.45 eV"}}, "failed": {"a barrier's change between two contacts, against spectra": "an error in a change of 0.23 eV, against a bar of 0.40 and 0.20 for predicting no change, though it beat that against devices"}}, "limits": "This is an ideal, clean and static contact to an undoped sheet, unlike a metal that is evaporated straight onto one. The free sheet's edges are moved rigidly, which leaves out the contact's screening of the gap and the mixing of their states. Barriers read from transistors can be far lower. Only pure Fe, Co and Ni have spin, and no charge density wave is looked for, though a contact's free top layer can relax into one. The sheet can shift one thin slab's work function by up to about 0.3 eV.", "caution": "Some of these results are doubtful; see the notes after them.", "definitions": "The electron barrier is the sheet's conduction edge less the Fermi level, and the hole barrier the Fermi level less its valence edge. The spacing is between the two facing planes of atoms. The work of separation parts the two without letting either relax.", "free_sheet": {"structure": "1T", "lattice_A": [3.633, 3.633], "ionisation_energy_eV": 6.946, "electron_affinity_eV": 4.893}, "values": {"electron_barrier_eV": 0.505, "hole_barrier_eV": 1.548, "work_function_of_slab_underside_eV": 4.817, "vacuum_level_change_on_adding_sheet_eV": 0.236, "rigid_work_of_separation_J_per_m2": 1.867, "spacing_between_outer_planes_A": 2.102}, "cells": [{"contact_thickness": "5 planes", "contact_strains": [0.043, -0.0279], "area_A2": 114.32, "weight": 0.5, "values": {"electron_barrier_eV": 0.507, "hole_barrier_eV": 1.546, "work_function_of_slab_underside_eV": 4.816, "vacuum_level_change_on_adding_sheet_eV": 0.242, "rigid_work_of_separation_J_per_m2": 1.875, "spacing_between_outer_planes_A": 2.104}, "largest_force_eV_per_A": 0.018, "structure_from_learned_potential": {"cell_A": [[-1.817, 9.439, 0.0], [-10.9, -6.293, 0.0], [0.0, 0.0, 27.703]], "symbols": ["Hf", "S", "S", "Hf", "S", "S", "Hf", "S", "S", "Hf", "S", "S", "Hf", "S", "S", "Hf", "S", "S", "Hf", "S", "S", "Hf", "S", "S", "Hf", "S", "S", "Hf", "S", "S", "Ru", "Ru", "Ru", "Ru", "Ru", "Ru", "Ru", "Ru", "Ru", "Al", "Al", "Al", "Al", "Al", "Al", "Al", "Al", "Al", "Ru", "Ru", "Ru", "Ru", "Ru", "Ru", "Ru", "Ru", "Ru", "Al", "Al", "Al", "Al", "Al", "Al", "Al", "Al", "Al", "Ru", "Ru", "Ru", "Ru", "Ru", "Ru", "Ru", "Ru", "Ru", "Al", "Al", "Al", "Al", "Al", "Al", "Al", "Al", "Al", "Ru", "Ru", "Ru", "Ru", "Ru", "Ru", "Ru", "Ru", "Ru", "Al", "Al", "Al", "Al", "Al", "Al", "Al", "Al", "Al", "Ru", "Ru", "Ru", "Ru", "Ru", "Ru", "Ru", "Ru", "Ru", "Al", "Al", "Al", "Al", "Al", "Al", "Al", "Al", "Al"], "positions_A": [[-14.222, 0.102, 18.944], [-14.211, 2.154, 20.534], [-12.576, 1.253, 17.38], [-16.075, 3.301, 19.244], [-16.038, 5.405, 20.703], [-14.389, 4.343, 17.684], [-10.594, 0.166, 18.654], [-10.462, 2.282, 19.957], [-8.518, 0.866, 17.37], [-12.566, 3.272, 19.069], [-12.236, 5.452, 20.242], [-11.136, 4.332, 17.245], [-14.28, 6.411, 19.247], [-14.116, 8.643, 20.34], [-12.686, 7.404, 17.31], [-8.834, 3.313, 18.164], [-8.997, 5.294, 19.892], [-6.695, 4.479, 17.593], [-10.531, 6.58, 18.331], [-10.68, 8.425, 20.086], [-8.367, 7.674, 17.513], [-5.144, 3.289, 19.239], [-5.067, 5.432, 20.584], [-3.349, 4.199, 17.675], [-6.919, 6.443, 19.239], [-6.998, 8.524, 20.696], [-5.22, 7.564, 17.642], [-8.677, 9.65, 19.196], [-9.053, 11.828, 20.255], [-6.886, 10.683, 17.701], [-2.65, 6.73, 15.444], [-7.606, 4.838, 15.484], [-3.445, 3.888, 15.411], [-8.473, 2.016, 15.45], [-4.314, 1.055, 15.478], [-0.02, 0.065, 15.682], [-9.44, -0.685, 15.801], [-5.05, -1.785, 15.564], [-9.964, -3.487, 15.567], [-2.57, -0.846, 15.276], [-7.541, -2.645, 15.305], [-5.134, 5.758, 15.268], [-10.001, 3.979, 15.252], [-5.952, 2.96, 15.305], [-1.786, 1.962, 15.298], [-11.008, 1.237, 15.266], [-6.717, 0.164, 15.269], [-1.056, 4.752, 15.247], [-4.743, 7.167, 13.288], [-7.973, -4.02, 13.288], [-5.551, 4.37, 13.288], [-10.597, 2.622, 13.288], [-6.358, 1.573, 13.288], [-2.119, 0.524, 13.288], [-11.404, -0.175, 13.288], [-7.166, -1.224, 13.288], [-1.312, 3.321, 13.288], [-4.642, -0.35, 13.323], [-9.689, -2.098, 13.323], [-5.45, -3.146, 13.323], [-10.496, -4.894, 13.323], [-8.074, 3.496, 13.323], [-3.835, 2.447, 13.323], [-2.22, 8.041, 13.323], [-8.881, 0.699, 13.323], [-3.028, 5.244, 13.323], [-5.046, -1.748, 11.196], [-10.092, -3.496, 11.196], [-7.67, 4.894, 11.196], [0.0, 0.0, 11.196], [-8.478, 2.098, 11.196], [-4.239, 1.049, 11.196], [-2.624, 6.643, 11.196], [-9.285, -0.699, 11.196], [-3.431, 3.846, 11.196], [-6.762, 0.175, 11.186], [-0.908, 4.72, 11.186], [-7.569, -2.622, 11.186], [-1.716, 1.923, 11.186], [-10.193, 4.02, 11.186], [-5.954, 2.972, 11.186], [-2.523, -0.874, 11.186], [-11.001, 1.224, 11.186], [-5.147, 5.768, 11.186], [-7.166, -1.224, 9.094], [-1.312, 3.321, 9.094], [-7.973, -4.02, 9.094], [-2.119, 0.524, 9.094], [-10.597, 2.622, 9.094], [-6.358, 1.573, 9.094], [-4.743, 7.167, 9.094], [-11.404, -0.175, 9.094], [-5.551, 4.37, 9.094], [-8.881, 0.699, 9.086], [-3.028, 5.244, 9.086], [-9.689, -2.098, 9.086], [-3.835, 2.447, 9.086], [-10.496, -4.894, 9.086], [-8.074, 3.496, 9.086], [-4.642, -0.35, 9.086], [-2.22, 8.041, 9.086], [-7.266, 6.293, 9.086], [-9.285, -0.699, 7.008], [-3.431, 3.846, 7.008], [-10.092, -3.496, 7.008], [-4.239, 1.049, 7.008], [0.0, 0.0, 7.008], [-8.478, 2.098, 7.008], [-5.046, -1.748, 7.008], [-2.624, 6.643, 7.008], [-7.67, 4.894, 7.008], [-11.001, 1.224, 7.0], [-5.147, 5.768, 7.0], [-0.908, 4.72, 7.0], [-5.954, 2.972, 7.0], [-1.716, 1.923, 7.0], [-10.193, 4.02, 7.0], [-6.762, 0.175, 7.0], [-2.523, -0.874, 7.0], [-7.569, -2.622, 7.0]]}, "structure_after_dft": {"cell_A": [[-1.817, 9.439, 0.0], [-10.9, -6.293, 0.0], [0.0, 0.0, 27.703]], "symbols": ["Hf", "S", "S", "Hf", "S", "S", "Hf", "S", "S", "Hf", "S", "S", "Hf", "S", "S", "Hf", "S", "S", "Hf", "S", "S", "Hf", "S", "S", "Hf", "S", "S", "Hf", "S", "S", "Ru", "Ru", "Ru", "Ru", "Ru", "Ru", "Ru", "Ru", "Ru", "Al", "Al", "Al", "Al", "Al", "Al", "Al", "Al", "Al", "Ru", "Ru", "Ru", "Ru", "Ru", "Ru", "Ru", "Ru", "Ru", "Al", "Al", "Al", "Al", "Al", "Al", "Al", "Al", "Al", "Ru", "Ru", "Ru", "Ru", "Ru", "Ru", "Ru", "Ru", "Ru", "Al", "Al", "Al", "Al", "Al", "Al", "Al", "Al", "Al", "Ru", "Ru", "Ru", "Ru", "Ru", "Ru", "Ru", "Ru", "Ru", "Al", "Al", "Al", "Al", "Al", "Al", "Al", "Al", "Al", "Ru", "Ru", "Ru", "Ru", "Ru", "Ru", "Ru", "Ru", "Ru", "Al", "Al", "Al", "Al", "Al", "Al", "Al", "Al", "Al"], "positions_A": [[-14.174, 0.071, 18.866], [-14.168, 2.106, 20.51], [-12.544, 1.255, 17.356], [-16.013, 3.275, 19.278], [-15.976, 5.395, 20.704], [-14.327, 4.3, 17.695], [-10.544, 0.115, 18.552], [-10.388, 2.229, 19.888], [-8.403, 0.81, 17.355], [-12.484, 3.232, 19.091], [-12.182, 5.422, 20.22], [-11.143, 4.291, 17.208], [-14.213, 6.389, 19.229], [-14.066, 8.636, 20.279], [-12.678, 7.353, 17.277], [-8.798, 3.317, 18.086], [-8.952, 5.258, 19.834], [-6.621, 4.407, 17.585], [-10.472, 6.534, 18.246], [-10.652, 8.362, 20.037], [-8.318, 7.678, 17.498], [-5.104, 3.255, 19.278], [-5.02, 5.429, 20.535], [-3.325, 4.126, 17.686], [-6.897, 6.406, 19.182], [-6.949, 8.446, 20.676], [-5.195, 7.576, 17.621], [-8.646, 9.6, 19.234], [-9.013, 11.792, 20.236], [-6.815, 10.635, 17.746], [-2.665, 6.721, 15.459], [-7.626, 4.837, 15.524], [-3.453, 3.893, 15.407], [-8.494, 2.009, 15.459], [-4.311, 1.082, 15.461], [-0.068, 0.063, 15.63], [-9.422, -0.69, 15.811], [-5.051, -1.778, 15.549], [-9.967, -3.498, 15.553], [-2.591, -0.839, 15.258], [-7.544, -2.645, 15.284], [-5.156, 5.76, 15.251], [-9.989, 3.982, 15.228], [-5.959, 2.96, 15.277], [-1.801, 1.965, 15.292], [-11.004, 1.23, 15.252], [-6.677, 0.164, 15.246], [-1.058, 4.75, 15.226], [-4.743, 7.167, 13.271], [-7.973, -4.02, 13.271], [-5.551, 4.37, 13.271], [-10.597, 2.622, 13.271], [-6.358, 1.573, 13.271], [-2.119, 0.524, 13.271], [-11.404, -0.175, 13.271], [-7.166, -1.224, 13.271], [-1.312, 3.321, 13.271], [-4.642, -0.35, 13.34], [-9.689, -2.098, 13.34], [-5.45, -3.146, 13.34], [-10.496, -4.894, 13.34], [-8.074, 3.496, 13.34], [-3.835, 2.447, 13.34], [-2.22, 8.041, 13.34], [-8.881, 0.699, 13.34], [-3.028, 5.244, 13.34], [-5.046, -1.748, 11.222], [-10.092, -3.496, 11.222], [-7.67, 4.894, 11.222], [0.0, 0.0, 11.222], [-8.478, 2.098, 11.222], [-4.239, 1.049, 11.222], [-2.624, 6.643, 11.222], [-9.285, -0.699, 11.222], [-3.431, 3.846, 11.222], [-6.762, 0.175, 11.176], [-0.908, 4.72, 11.176], [-7.569, -2.622, 11.176], [-1.716, 1.923, 11.176], [-10.193, 4.02, 11.176], [-5.954, 2.972, 11.176], [-2.523, -0.874, 11.176], [-11.001, 1.224, 11.176], [-5.147, 5.768, 11.176], [-7.166, -1.224, 9.096], [-1.312, 3.321, 9.096], [-7.973, -4.02, 9.096], [-2.119, 0.524, 9.096], [-10.597, 2.622, 9.096], [-6.358, 1.573, 9.096], [-4.743, 7.167, 9.096], [-11.404, -0.175, 9.096], [-5.551, 4.37, 9.096], [-8.881, 0.699, 9.127], [-3.028, 5.244, 9.127], [-9.689, -2.098, 9.127], [-3.835, 2.447, 9.127], [-10.496, -4.894, 9.127], [-8.074, 3.496, 9.127], [-4.642, -0.35, 9.127], [-2.22, 8.041, 9.127], [-7.266, 6.293, 9.127], [-9.285, -0.699, 7.031], [-3.431, 3.846, 7.031], [-10.092, -3.496, 7.031], [-4.239, 1.049, 7.031], [0.0, 0.0, 7.031], [-8.478, 2.098, 7.031], [-5.046, -1.748, 7.031], [-2.624, 6.643, 7.031], [-7.67, 4.894, 7.031], [-11.001, 1.224, 7.006], [-5.147, 5.768, 7.006], [-0.908, 4.72, 7.006], [-5.954, 2.972, 7.006], [-1.716, 1.923, 7.006], [-10.193, 4.02, 7.006], [-6.762, 0.175, 7.006], [-2.523, -0.874, 7.006], [-7.569, -2.622, 7.006]]}}, {"contact_thickness": "6 planes", "contact_strains": [0.043, -0.0279], "area_A2": 114.32, "weight": 0.5, "values": {"electron_barrier_eV": 0.502, "hole_barrier_eV": 1.551, "work_function_of_slab_underside_eV": 4.818, "vacuum_level_change_on_adding_sheet_eV": 0.229, "rigid_work_of_separation_J_per_m2": 1.859, "spacing_between_outer_planes_A": 2.099}, "largest_force_eV_per_A": 0.016, "structure_from_learned_potential": {"cell_A": [[-1.817, 9.439, 0.0], [-10.9, -6.293, 0.0], [0.0, 0.0, 29.808]], "symbols": ["Hf", "S", "S", "Hf", "S", "S", "Hf", "S", "S", "Hf", "S", "S", "Hf", "S", "S", "Hf", "S", "S", "Hf", "S", "S", "Hf", "S", "S", "Hf", "S", "S", "Hf", "S", "S", "Ru", "Ru", "Ru", "Ru", "Ru", "Ru", "Ru", "Ru", "Ru", "Al", "Al", "Al", "Al", "Al", "Al", "Al", "Al", "Al", "Ru", "Ru", "Ru", "Ru", "Ru", "Ru", "Ru", "Ru", "Ru", "Al", "Al", "Al", "Al", "Al", "Al", "Al", "Al", "Al", "Ru", "Ru", "Ru", "Ru", "Ru", "Ru", "Ru", "Ru", "Ru", "Al", "Al", "Al", "Al", "Al", "Al", "Al", "Al", "Al", "Ru", "Ru", "Ru", "Ru", "Ru", "Ru", "Ru", "Ru", "Ru", "Al", "Al", "Al", "Al", "Al", "Al", "Al", "Al", "Al", "Ru", "Ru", "Ru", "Ru", "Ru", "Ru", "Ru", "Ru", "Ru", "Al", "Al", "Al", "Al", "Al", "Al", "Al", "Al", "Al", "Ru", "Ru", "Ru", "Ru", "Ru", "Ru", "Ru", "Ru", "Ru", "Al", "Al", "Al", "Al", "Al", "Al", "Al", "Al", "Al"], "positions_A": [[-16.386, 2.034, 20.434], [-16.536, 3.878, 22.19], [-14.225, 3.134, 19.616], [-18.27, 5.058, 20.762], [-18.138, 7.175, 22.066], [-16.197, 5.763, 19.478], [-12.775, 1.898, 21.337], [-12.856, 3.977, 22.797], [-11.076, 3.019, 19.744], [-14.536, 5.106, 21.302], [-14.91, 7.283, 22.365], [-12.746, 6.141, 19.807], [-16.51, 8.208, 20.274], [-16.669, 10.189, 21.997], [-14.368, 9.368, 19.698], [-11.034, 5.049, 21.347], [-10.995, 7.152, 22.808], [-9.346, 6.09, 19.788], [-12.819, 8.184, 21.349], [-12.743, 10.328, 22.69], [-11.026, 9.094, 19.781], [-7.524, 5.022, 21.177], [-7.193, 7.202, 22.346], [-6.093, 6.077, 19.351], [-9.238, 8.159, 21.349], [-9.078, 10.388, 22.447], [-7.642, 9.151, 19.415], [-10.997, 11.29, 21.049], [-10.988, 13.342, 22.639], [-9.349, 12.441, 19.488], [-2.562, 6.586, 17.591], [-7.691, 4.958, 17.786], [-3.428, 3.765, 17.556], [-8.504, 2.184, 17.55], [-4.396, 1.063, 17.906], [-0.004, -0.037, 17.672], [-9.299, -0.656, 17.516], [-4.919, -1.74, 17.671], [-10.167, -3.49, 17.585], [-2.497, -0.897, 17.407], [-7.638, -2.583, 17.401], [-4.957, 5.727, 17.355], [-10.24, 4.048, 17.378], [-5.962, 2.985, 17.369], [-1.671, 1.912, 17.372], [-10.988, 1.213, 17.37], [-6.909, 0.207, 17.349], [-0.906, 4.709, 17.407], [-4.743, 7.167, 15.391], [-7.973, -4.02, 15.391], [-5.551, 4.37, 15.391], [-10.597, 2.622, 15.391], [-6.358, 1.573, 15.391], [-2.119, 0.524, 15.391], [-11.404, -0.175, 15.391], [-7.166, -1.224, 15.391], [-1.312, 3.321, 15.391], [-4.642, -0.35, 15.432], [-9.689, -2.098, 15.432], [-5.45, -3.146, 15.432], [-10.496, -4.894, 15.432], [-8.074, 3.496, 15.432], [-3.835, 2.447, 15.432], [-2.22, 8.041, 15.432], [-8.881, 0.699, 15.432], [-3.028, 5.244, 15.432], [-5.046, -1.748, 13.314], [-10.092, -3.496, 13.314], [-7.67, 4.894, 13.314], [0.0, 0.0, 13.314], [-8.478, 2.098, 13.314], [-4.239, 1.049, 13.314], [-2.624, 6.643, 13.314], [-9.285, -0.699, 13.314], [-3.431, 3.846, 13.314], [-6.762, 0.175, 13.281], [-0.908, 4.72, 13.281], [-7.569, -2.622, 13.281], [-1.716, 1.923, 13.281], [-10.193, 4.02, 13.281], [-5.954, 2.972, 13.281], [-2.523, -0.874, 13.281], [-11.001, 1.224, 13.281], [-5.147, 5.768, 13.281], [-7.166, -1.224, 11.174], [-1.312, 3.321, 11.174], [-7.973, -4.02, 11.174], [-2.119, 0.524, 11.174], [-10.597, 2.622, 11.174], [-6.358, 1.573, 11.174], [-4.743, 7.167, 11.174], [-11.404, -0.175, 11.174], [-5.551, 4.37, 11.174], [-8.881, 0.699, 11.209], [-3.028, 5.244, 11.209], [-9.689, -2.098, 11.209], [-3.835, 2.447, 11.209], [-10.496, -4.894, 11.209], [-8.074, 3.496, 11.209], [-4.642, -0.35, 11.209], [-2.22, 8.041, 11.209], [-7.266, 6.293, 11.209], [-9.285, -0.699, 9.102], [-3.431, 3.846, 9.102], [-10.092, -3.496, 9.102], [-4.239, 1.049, 9.102], [0.0, 0.0, 9.102], [-8.478, 2.098, 9.102], [-5.046, -1.748, 9.102], [-2.624, 6.643, 9.102], [-7.67, 4.894, 9.102], [-11.001, 1.224, 9.07], [-5.147, 5.768, 9.07], [-0.908, 4.72, 9.07], [-5.954, 2.972, 9.07], [-1.716, 1.923, 9.07], [-10.193, 4.02, 9.07], [-6.762, 0.175, 9.07], [-2.523, -0.874, 9.07], [-7.569, -2.622, 9.07], [-11.404, -0.175, 7.0], [-5.551, 4.37, 7.0], [-1.312, 3.321, 7.0], [-6.358, 1.573, 7.0], [-2.119, 0.524, 7.0], [-10.597, 2.622, 7.0], [-7.166, -1.224, 7.0], [-4.743, 7.167, 7.0], [-7.973, -4.02, 7.0], [-2.22, 8.041, 7.006], [-5.45, -3.146, 7.006], [-3.028, 5.244, 7.006], [-8.074, 3.496, 7.006], [-3.835, 2.447, 7.006], [-10.496, -4.894, 7.006], [-8.881, 0.699, 7.006], [-4.642, -0.35, 7.006], [-9.689, -2.098, 7.006]]}, "structure_after_dft": {"cell_A": [[-1.817, 9.439, 0.0], [-10.9, -6.293, 0.0], [0.0, 0.0, 29.808]], "symbols": ["Hf", "S", "S", "Hf", "S", "S", "Hf", "S", "S", "Hf", "S", "S", "Hf", "S", "S", "Hf", "S", "S", "Hf", "S", "S", "Hf", "S", "S", "Hf", "S", "S", "Hf", "S", "S", "Ru", "Ru", "Ru", "Ru", "Ru", "Ru", "Ru", "Ru", "Ru", "Al", "Al", "Al", "Al", "Al", "Al", "Al", "Al", "Al", "Ru", "Ru", "Ru", "Ru", "Ru", "Ru", "Ru", "Ru", "Ru", "Al", "Al", "Al", "Al", "Al", "Al", "Al", "Al", "Al", "Ru", "Ru", "Ru", "Ru", "Ru", "Ru", "Ru", "Ru", "Ru", "Al", "Al", "Al", "Al", "Al", "Al", "Al", "Al", "Al", "Ru", "Ru", "Ru", "Ru", "Ru", "Ru", "Ru", "Ru", "Ru", "Al", "Al", "Al", "Al", "Al", "Al", "Al", "Al", "Al", "Ru", "Ru", "Ru", "Ru", "Ru", "Ru", "Ru", "Ru", "Ru", "Al", "Al", "Al", "Al", "Al", "Al", "Al", "Al", "Al", "Ru", "Ru", "Ru", "Ru", "Ru", "Ru", "Ru", "Ru", "Ru", "Al", "Al", "Al", "Al", "Al", "Al", "Al", "Al", "Al"], "positions_A": [[-16.3, 1.974, 20.339], [-16.486, 3.795, 22.136], [-14.143, 3.108, 19.6], [-18.201, 4.987, 20.662], [-18.035, 7.108, 21.977], [-16.055, 5.675, 19.448], [-12.73, 1.84, 21.296], [-12.788, 3.885, 22.779], [-11.033, 3.002, 19.724], [-14.481, 5.035, 21.329], [-14.852, 7.228, 22.33], [-12.65, 6.068, 19.844], [-16.456, 8.195, 20.162], [-16.608, 10.131, 21.925], [-14.274, 9.285, 19.682], [-10.949, 4.998, 21.379], [-10.914, 7.12, 22.804], [-9.263, 6.021, 19.793], [-12.76, 8.123, 21.376], [-12.67, 10.296, 22.639], [-10.975, 9.0, 19.789], [-7.42, 4.961, 21.192], [-7.122, 7.147, 22.325], [-6.106, 6.038, 19.305], [-9.152, 8.112, 21.332], [-9.0, 10.357, 22.387], [-7.616, 9.088, 19.378], [-10.926, 11.235, 20.971], [-10.921, 13.272, 22.611], [-9.297, 12.41, 19.468], [-2.585, 6.587, 17.626], [-7.751, 4.967, 17.724], [-3.458, 3.759, 17.566], [-8.518, 2.183, 17.562], [-4.366, 1.048, 17.902], [-0.006, -0.032, 17.644], [-9.307, -0.655, 17.51], [-4.926, -1.754, 17.649], [-10.166, -3.461, 17.555], [-2.5, -0.896, 17.397], [-7.654, -2.579, 17.401], [-4.941, 5.731, 17.339], [-10.264, 4.06, 17.372], [-5.956, 2.979, 17.368], [-1.637, 1.916, 17.36], [-11.006, 1.213, 17.363], [-6.915, 0.207, 17.339], [-0.921, 4.708, 17.392], [-4.743, 7.167, 15.385], [-7.973, -4.02, 15.385], [-5.551, 4.37, 15.385], [-10.597, 2.622, 15.385], [-6.358, 1.573, 15.385], [-2.119, 0.524, 15.385], [-11.404, -0.175, 15.385], [-7.166, -1.224, 15.385], [-1.312, 3.321, 15.385], [-4.642, -0.35, 15.436], [-9.689, -2.098, 15.436], [-5.45, -3.146, 15.436], [-10.496, -4.894, 15.436], [-8.074, 3.496, 15.436], [-3.835, 2.447, 15.436], [-2.22, 8.041, 15.436], [-8.881, 0.699, 15.436], [-3.028, 5.244, 15.436], [-5.046, -1.748, 13.321], [-10.092, -3.496, 13.321], [-7.67, 4.894, 13.321], [0.0, 0.0, 13.321], [-8.478, 2.098, 13.321], [-4.239, 1.049, 13.321], [-2.624, 6.643, 13.321], [-9.285, -0.699, 13.321], [-3.431, 3.846, 13.321], [-6.762, 0.175, 13.29], [-0.908, 4.72, 13.29], [-7.569, -2.622, 13.29], [-1.716, 1.923, 13.29], [-10.193, 4.02, 13.29], [-5.954, 2.972, 13.29], [-2.523, -0.874, 13.29], [-11.001, 1.224, 13.29], [-5.147, 5.768, 13.29], [-7.166, -1.224, 11.197], [-1.312, 3.321, 11.197], [-7.973, -4.02, 11.197], [-2.119, 0.524, 11.197], [-10.597, 2.622, 11.197], [-6.358, 1.573, 11.197], [-4.743, 7.167, 11.197], [-11.404, -0.175, 11.197], [-5.551, 4.37, 11.197], [-8.881, 0.699, 11.21], [-3.028, 5.244, 11.21], [-9.689, -2.098, 11.21], [-3.835, 2.447, 11.21], [-10.496, -4.894, 11.21], [-8.074, 3.496, 11.21], [-4.642, -0.35, 11.21], [-2.22, 8.041, 11.21], [-7.266, 6.293, 11.21], [-9.285, -0.699, 9.11], [-3.431, 3.846, 9.11], [-10.092, -3.496, 9.11], [-4.239, 1.049, 9.11], [0.0, 0.0, 9.11], [-8.478, 2.098, 9.11], [-5.046, -1.748, 9.11], [-2.624, 6.643, 9.11], [-7.67, 4.894, 9.11], [-11.001, 1.224, 9.109], [-5.147, 5.768, 9.109], [-0.908, 4.72, 9.109], [-5.954, 2.972, 9.109], [-1.716, 1.923, 9.109], [-10.193, 4.02, 9.109], [-6.762, 0.175, 9.109], [-2.523, -0.874, 9.109], [-7.569, -2.622, 9.109], [-11.404, -0.175, 7.024], [-5.551, 4.37, 7.024], [-1.312, 3.321, 7.024], [-6.358, 1.573, 7.024], [-2.119, 0.524, 7.024], [-10.597, 2.622, 7.024], [-7.166, -1.224, 7.024], [-4.743, 7.167, 7.024], [-7.973, -4.02, 7.024], [-2.22, 8.041, 7.013], [-5.45, -3.146, 7.013], [-3.028, 5.244, 7.013], [-8.074, 3.496, 7.013], [-3.835, 2.447, 7.013], [-10.496, -4.894, 7.013], [-8.881, 0.699, 7.013], [-4.642, -0.35, 7.013], [-9.689, -2.098, 7.013]]}}], "notes_on_the_results": {"notes": ["in the first cell, the atoms of the sheet's lowest plane lie from 1.81 to 2.35 Å over the contact's top plane, and the barriers are means over places that differ by up to 0.27 eV", "in the second cell, the atoms of the sheet's lowest plane lie from 1.80 to 2.34 Å over the contact's top plane, and the barriers are means over places that differ by up to 0.25 eV", "a bond in the sheet has changed by over 10%, so the barriers only say where the free sheet's edges would lie"]}, "run_times": ["starting structure from the learned potential PET-MAD, 2 runs (120 to 138 atoms): 56 to 62 s each on 16 vCPUs (Intel Xeon).", "r²SCAN+rVV10 relaxation in our DFT code, 2 runs (120 to 138 atoms): 358 to 650 s each on 60 vCPUs (AMD EPYC, Intel Xeon).", "r²SCAN+rVV10 single point in our DFT code, 2 runs (120 to 138 atoms): 216 to 250 s each on 60 vCPUs (AMD EPYC, Intel Xeon).", "r²SCAN+rVV10 single points on the whole and its two parts in our DFT code, 2 runs (120 to 138 atoms): 195 to 215 s each on 60 vCPUs (AMD EPYC)."]}